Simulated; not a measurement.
{"formula": "MnBe2", "space_group": "P6_3/mmc", "property": "magnetocrystalline anisotropy and orbital moments", "method": {"name": "r²SCAN with spin–orbit coupling, in the projected form, by second variation, summed by tetrahedra, without the spins' canting", "program": "dft", "known_error": "On 20 ferromagnetic metals in our tests, given their measured structures and orders, it had the measured easy direction for 16 and the anisotropy constant within a factor of two for 10, but another order can reverse its sign. r²SCAN has no unique form for spins that can tilt. On 60 random magnets with small cells, in the DFT code but with smearing, older PAW data and coarser k-meshes, the spin–orbit part in its multicollinear form, which we trust less, differed from the projected form's by a median of 21%, and had the other sign for 6."}, "notes": ["The anisotropy is for 0 K, and includes the dipolar energy. We haven't tested the orbital moments against measurements.", "An element's sites are numbered as they come in the structure.", "The remaining notes are on the crystal's structure and ground state.", "r²SCAN can give a metal moments that are too large, or that the real one lacks, and can choose the wrong order.", "r²SCAN's large moments on Mn made several metals' volumes over 5% too large in our tests."], "caution": "The crystal's structure or ground state is in some doubt; see the notes after the results.", "values": {"anisotropy_constant_MJ_per_m3": 0.2, "anisotropy_energy_meV_per_magnetic_atom": 0.034, "easy_axis": "[120]", "hard_axis": "c", "direction_is_clear_of_the_k_point_error": true, "orbital_moments_μB": {"spins along [120]": {"Mn": 0.007}, "spins along a": {"Mn": 0.013}}}, "structure": {"cell": {"a": 4.31, "c": 6.971}, "sites": [["Mn", "4f", "1/3", "2/3", 0.063], ["Be", "2a", 0, 0, 0], ["Be", "6h", 0.8316, 0.6632, 0.25]], "relaxed_in": "r²SCAN", "starting_structure": "a calculated one from the Materials Project"}, "ground_state": {"method": "r²SCAN", "program": "dft", "energy_above_hull_meV_per_atom": 0, "magnetic_order": "antiferromagnetic"}, "notes_on_the_results": {"notes": ["In the calculated order, spins are opposed in all of the Mn–Mn pairs at 2.61 Å and in 2/3 at 2.64 Å. The real crystal's pattern can be another.", "Spin–orbit coupling is added to the collinear state by second variation. In r²SCAN the spin moments within atomic spheres are Mn ±3.09, Be1 ±0.03 μB.", "The easiest direction is [120]. Spins along a cost 0.0342 meV per magnetic atom more, and along c, the hardest, 0.0483. The barrier between the first two is K = 0.196 MJ/m³, to within about 0.010 from the k-points and how they are summed. The order has less symmetry than the crystal, and this is for the domain whose spins are reversed by the shortest step along [110] and kept by that along a.", "In meV per magnetic atom, the energy along a less that along [120] is made of −0.014 from spin–orbit coupling in second variation with smearing, +0.004 from removing the smearing and +0.044 from the dipolar fields between the atoms (without a sample's shape). Half the change in each element's spin–orbit energy is Mn −0.014, Be +0.000. That splits what two elements cause together equally between them, and would add up to the first part if second order were exact.", "Orbital moments are means over a site's atoms, projected on orthogonalised (Löwdin) atomic orbitals, in second variation, and positive where parallel to the atom's spin.", "The dipolar part is summed over the spin density of the run without spin–orbit coupling. It leaves out each atom's field on itself, taking an atom to be all the points that lie nearest to it. With touching spheres as the atoms, it would be +0.043 meV per magnetic atom, in place of +0.044.", "In its projected form, r²SCAN sees the spin density only along the direction that is being tested, so a tilt of the spins away from that direction has no exchange field. Symmetry lets the spins cant when they lie along some of these directions. The projected form leaves out the energy of that canting, which can exceed the whole anisotropy, and reverse its sign.", "The finest k-mesh has 2,000 points. The directions' energies are summed on it by tetrahedra, which have no smearing but converge more slowly with the k-mesh. The density, the spin and orbital moments and the elements' shares have a Gaussian smearing of 0.1 eV. The PAW data and the cutoff, of 528 eV, are the defaults of the DFT code.", "The remaining notes are on the crystal's structure and ground state.", "In its magnetic order, a distortion strains the crystal by up to 1.0% and shifts atoms by up to 0.01 Å, which is averaged out in the structure that is given."]}, "run_times": {"this_property": ["r²SCAN single point (24 atoms, 250 k-points, spin-polarised): 14 s on 8 vCPUs (Intel Xeon).", "NumPy and SciPy, dipolar sum over the spin density: 7 s on 8 vCPUs (Intel Xeon).", "r²SCAN single point with force-theorem magnetic anisotropy, continued from the converged state (24 atoms, 250 k-points, 2,000-point k-mesh for the non-self-consistent bands, spin-polarised): 4.4 min on 8 vCPUs (Intel Xeon).", "Together these used 38 vCPU-minutes."]}}